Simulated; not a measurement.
{"formula": "Y2Ti2O7", "space_group": "Fd-3m", "property": "barrier to an ion's migration", "of": {"ion": "Y", "charge": 3, "mechanism": "vacancy", "path": "the easiest"}, "method": {"name": "HSE06 in a supercell, on paths from nudged elastic bands in the learned potential PET-MAD", "program": "The DFT code, with UPET 0.3.1 and ASE 3.30 for the paths", "known_error": "In our tests on 21 barriers of charged defects in insulators, nearly all of them vacancies, HSE06 missed the measured one by 0.16 eV on average and was too low in 17, where r²SCAN missed by 0.13 eV; none of those had a charge of over 2, for which supercells err more."}, "notes": ["The barrier is the least energy, above the lowest form of one isolated vacancy, at which the hops that were found join into an endless path. The energy to make the vacancy, its binding to other defects, and zero-point motion are left out.", "The supercell has 88 atoms and repeats every 10.1 Å, with the crystal's lattice held. The vacancy is made by removing Y³⁺, against a uniform background charge, so no polaron goes with it. A real vacancy may take a lower charge than that. The lattice is r²SCAN's, and HSE06's own could give another barrier. The potential has no notion of charge, so its own energies may be those of another charge.", "The potential's own values and the size corrections come from structures that the learned potential PET-MAD relaxed and DFT didn't. The potential was trained on r²SCAN, and has no notion of charge.", "Each energy has its own size correction, for the strain between the defect and its periodic copies, which the potential finds in a cell of 176 atoms. By a sum over point charges, the charge's interaction with its copies makes the barrier too high by about 0.8 eV divided by the static permittivity, which wasn't calculated.", "HSE06 samples the supercell's whole zone with one special k-point.", "The search follows a limited number of forms and hops, and can miss a lower path.", "Fixed settings of the search for hops, unless a run says otherwise: BFGS relaxes the defect's forms to 0.015 eV/Å or for 150 steps, whichever comes first. A band starts with 5 to 9 images between its ends, and has springs of 1 eV/Å² and the improved tangent. FIRE moves it to 0.3 eV/Å or for 25 steps, and then, with its top image climbing and looser limits for the others, to 0.04 eV/Å or for 80 steps. A band that passes a resting place is split there. A top image that hasn't settled is then moved on its own, by BFGS. A hop is given up if its ends relax to other places, if over 0.12 eV/Å is left on its top image, or if an atom jumps over 2.2 Å between images. In a larger cell BFGS relaxes each form and saddle to 0.01 eV/Å or for 110 steps, with a saddle kept from moving along its band. Any band still running 120 minutes into the search is stopped, and so is any relaxation at 180 minutes.", "Fixed settings of DFT's correction of a hop: it takes up to 10 quasi-Newton steps, which start from the potential's force constants and move no atom over 0.2 Å. They end once the next is predicted to change the energy by under 0.02 eV, or 0.06 after the last that is allowed, and that change is added. A saddle whose first forces reach 0.15 eV/Å (rms) is also tested by a step off it, if any step is left. HSE06 takes its own such steps after the semilocal functional's, from that one's geometry and force constants wherever it has settled the cell.", "The remaining notes are on the crystal's structure and ground state.", "A real form can lie above another if it is made at high pressure or temperature. DFT can also misrank two forms, as r²SCAN puts rutile above anatase, and hcp Co above bcc.", "In a wide-gap oxide of Ti, V, Nb, Ta, Mo or W, the gap in r²SCAN is typically 0 to 15% below the measured edge of absorption, by our tests."], "structure": {"origin_choice": 2, "cell": {"a": 10.095}, "sites": [["Y", "16c", 0, 0, 0], ["Ti", "16d", 0.5, 0.5, 0.5], ["O", "8a", 0.125, 0.125, 0.125], ["O", "48f", 0.4204, 0.125, 0.125]], "relaxed_in": "r²SCAN", "starting_structure": "a measured one from the Crystallography Open Database"}, "values": {"barrier_eV": 2.14, "path_crosses_the_crystal": "in all three directions", "hops_calculated_in_DFT": [{"between": "two Y sites", "length_Å": 3.57, "direction": "along ⟨110⟩", "saddle_above_the_lowest_form_eV": 2.14}], "neighbours_of_the_moving_ion": {"at_the_limiting_saddle": "5 O at 2.06 to 2.39 Å and 3 Ti at 2.85 to 3.15 Å", "nearest_other_atom_there": "O at 2.90 Å", "nearest_O_there_had_they_not_moved": "1.82 to 2.72 Å", "nearest_O_when_it_is_on_its_lattice_site": "8 at 2.19 to 2.48 Å"}, "size_correction_in_the_barrier_eV": -0.06, "by_the_learned_potential_alone": {"barrier_eV": 2.36, "energies_along_the_limiting_hop_without_size_correction_eV": [0.0, 0.13, 0.81, 2.19, 2.41, 2.2, 0.81, 0.14, 0.01], "limiting_hop_bows_by_Å": 1.0}}, "ground_state": {"method": "r²SCAN", "program": "dft", "energy_above_hull_meV_per_atom": 9, "magnetic_order": "none"}, "notes_on_the_results": {"notes": ["For comparison, r²SCAN by the DFT code puts the limiting saddle 2.29 eV above the same form of the vacancy, with the same correction for the cell's size, where HSE06 has 2.14.", "On the vacancy as r²SCAN had relaxed it, HSE06 found forces of 0.11 eV/Å (rms), and took 1 step, which moved atoms by up to 0.05 Å. On the saddle as r²SCAN had relaxed it, HSE06 found forces of 0.13 eV/Å (rms), and took 1 step, which moved atoms by up to 0.05 Å.", "In the supercell the potential has 2.41 eV for the saddle that limits its own easiest path, and on the same structures, with no atom moved, a second potential, PET-OMat, has 2.15 eV.", "The remaining notes are on the crystal's structure and ground state.", "The crystal lies 9 meV per atom above another structure of this formula, one built by analogy with a form of Nd₂Ti₂O₇, in space group P2_1."]}, "run_times": {"this_property": ["HSE06 single point, 5 runs: from 7 s (22 atoms, 16 k-points) to 61 s (87 atoms, 1 k-point, charged cell) on 16 vCPUs (AMD EPYC), summing to 3.4 min.", "r²SCAN single point, 6 runs: from 4 s (22 atoms, 16 k-points) to 28 s (87 atoms, 1 k-point, charged cell) on 4 vCPUs (AMD EPYC), summing to 2.0 min.", "The learned potential PET-MAD, relaxations and nudged elastic bands for a vacancy's hops (87 atoms, at least 1 path, minima and saddles relaxed again with 175 atoms): 6.6 min on 16 vCPUs (AMD EPYC).", "The learned potential PET-MAD, finite-difference Hessian to precondition DFT's steps, 2 runs (87 atoms): 2.5 to 2.6 min each on 4 vCPUs (AMD EPYC).", "Together these used 3.2 vCPU-hours."]}}